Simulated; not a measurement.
{"formula": "MnWO4", "space_group": "P2/c", "property": "a calculation that gave no result", "of": "the optical frequencies, with the atoms that move in each", "method": {"name": "lattice dynamics at Γ, starting from the crystal as relaxed in LAK", "program": "VASP 6.6.1", "in_general": "The harmonic frequencies at the zone centre of the primitive cell are calculated in the ground state's own method and magnetic order, for a metal or an insulator. They leave out the longitudinal shift, anharmonicity and the rest of the zone, so they can't show that a crystal is stable. Against 15 or more crystals' measurements, r²SCAN's and HSE06's highest frequency was typically 2 or 3% off, more if soft. Our DFT code gives the force constants, or VASP the forces on displaced atoms, from which our own scripts take them. The scripts impose the crystal's symmetry and the acoustic sum rule, and find the modes."}, "notes": ["Its times may leave out other runs that it had begun."], "structure": {"cell": {"a": 4.825, "b": 5.817, "c": 5.016, "beta": 90.88}, "sites": [["Mn", "2e", 0, 0.1832, 0.25], ["W", "2f", 0.5, 0.6823, 0.25], ["O", "4g", 0.2484, 0.1262, 0.6034], ["O", "4g", 0.2887, 0.3959, 0.0566]], "relaxed_in": "LAK", "starting_structure": "a measured one from the Crystallography Open Database"}, "notes_on_the_results": {"notes": ["The electrons did not reach self-consistency in VASP."]}, "run_times": {"this_calculation": ["VASP, LAK forces in one displaced cell for Γ phonons, 12 runs (24 atoms, 48 k-points, spin-polarised): 11 to 23 min each on 16 vCPUs (AMD EPYC), summing to 3.4 h.", "VASP, LAK forces in one displaced cell for Γ phonons, with its SCF unconverged (24 atoms, 48 k-points, spin-polarised): 74 min on 16 vCPUs (AMD EPYC).", "Together these used 75 vCPU-hours."]}}